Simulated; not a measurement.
{"subject": "A step of wet etching: the Si–Ge bond of SiH₂(GeH₃)–GeH₃, attacked in water by H₂O₂ with NH₃, as an oxidant, with 3 further water molecules", "context": "The cluster is a free molecule that stands for one site of SiGe, with no lattice to hold it. The etchant is met in the SC-1 clean. Clusters and etchants are crossed systematically, so this needn't be a workable etch, and one step's rate isn't a film's etch rate.", "cluster_smiles": "[GeH3][SiH2:1][GeH3:2]", "etchant_smiles": "[OH:3][OH:4].N", "numbered_atoms": "1 is the centre, 2 leaves it, and 3 or an atom like it attacks, and parts from 4. Protons on N, O, S and halogens are free to move, so the names are of the starting forms.", "total_charge": 0, "method": {"search": "A learned potential (OrbMol-v2), with a correction for the solvent that we fitted to DFT, searched at random for the complexes, intermediates and saddles, with protons passing directly or by way of the other molecules. It kept only paths on which the named etchant breaks the named bond, though a water may bind the centre too, and which leave the cluster's other bonds whole. So an attack by another of the molecules, on another bond or on a capping group may be faster. Most of that search ran on a quicker network that we taught to copy the potential, which then refined the lowest. All structures are closed shells, so no path by way of radicals, or of the solid's own electrons and holes, was searched.", "structures_and_vibrations": "B3LYP-D4 in PySCF, in a C-PCM continuum of water with SMD's radii (but at least 2 Å for metals), then converged the lowest candidates, followed each saddle downhill to both its ends by relaxations in short steps, and gave the vibrations, by differences of its forces. Its basis is def2-SVP on H to F, and def2-TZVP on heavier atoms without the main groups' f functions, with diffuse functions on N, chalcogens and halogens. Every structure, vibration and energy here is from DFT or beyond. ", "energies": "Final energies are single points by PySCF, in the def2-TZVPD basis with density fitting, in SMD's continuum of water at 25 °C, with SMD18's radii for Br and I and at least 2 Å for each metal. Elements past Kr have def2's scalar-relativistic core potentials, and there is no other relativity, no spin–orbit coupling and no counterpoise correction. The second continuum is C-PCM, with 1.2 times the van der Waals radii (1.32 Å for H, and at least 2.4 Å for metals) and no surface tensions. The values in a vacuum are on the same structures. There most ions with two or more negative charges don't bind their last electrons, which only the basis holds in. CCSD(T) is a composite estimate of its basis limit in a vacuum, with ωB97M-V's solvation energy added: Hartree–Fock in quadruple zeta, MP2's correlation extrapolated from triple and quadruple zeta (both by PySCF), and Psi4's DLPNO-CCSD(T) less its local MP2 in triple zeta, with its normal cut-offs, but for a tight one on pairs and looser ones on triples. The bases are jun-cc-pV(n+d)Z for H, B to F and Al to Cl, cc-pwCVnZ for the d block, and aug-cc-pwCVnZ less its highest diffuse shell for the heavier p block, with core potentials from Cu on. The d block's outer cores and the heavier p block's d shells are correlated, and other cores are frozen. On 14 small reactions of ours, the local approximation was 0.014 eV (0.6% of their mean size) from canonical CCSD(T) on average, and at most 0.04 eV (3%), and bound every complex a little too weakly.", "charges_and_bond_orders": "Charges, Wiberg's bond orders (both in intrinsic atomic orbitals) and frontier levels are ωB97M-V's in SMD. Atoms are numbered by their lines in that point's own structure, and angles are in degrees.", "free_energies": "A free energy adds to each method's energy the zero-point and thermal terms of a rigid rotor and harmonic oscillator, with Grimme's free-rotor entropy for soft modes, at 1 mol/L. Each state is the lowest arrangement that was found for it, with no symmetry number or entropy of conformers, so values are for one bond. Changes of conformer and of hydrogen bonds, the moves of protons away from an intermediate's centre or within the reactants' and products' complexes, and a metal's uptake of water are all taken to be fast.", "barriers_and_rates": "The barrier is the largest rise in free energy along the path, from the separate reactants, their complex, or any intermediate that is reached before that rise's top. B3LYP-D4, with estimated thermal terms, judges which minima off the path are so reached. But where such a minimum seemed deep enough to raise the barrier, and its way in lay within about 30 kJ/mol of that top, ωB97M-V at 25 °C settles it for all methods. Every method's barrier is along the path that is lowest by ωB97M-V, which needn't be its own lowest. Rates are Eyring's, with no tunnelling or recrossing. The continuum is that of pure water at 25 °C at every temperature, which is a rough stand-in for a hot or concentrated bath, and its own entropy is counted in the energy. Bringing molecules together costs a gas's entropy here, so a barrier from the separate reactants probably grows too fast with temperature, by roughly 15 kJ/mol in 100 K, and these rates give no reliable activation energy."}, "known_errors": "These calculations missed their check against measurements, in every method. On 31 measured rates of molecules in water, ωB97M-V's barriers are 13 kJ/mol (17%) off on average, which is over a hundredfold in rate. It orders 49 of 53 clearly different pairs of molecules' rates rightly, but its differences are about as far off as the measured ones are large. Against 19 etch rates of Si, Ge and their compounds, each taken as one site's barrier, it's 27 kJ/mol (30%) off, and orders only 16 of 21 clear pairs rightly, so it doesn't predict selectivities. Its 22 activation energies are 30 kJ/mol (51%) too low on average. No molecule tested an oxidation, fluoride's attack on Si, or any bond of Si or Ge but Si–O, and nothing tested HfO₂, ZrO₂, a low-k film or any III–V compound but AlN. For bonds of Ge, ωB97M-V rightly makes SiGe slower than Si in TMAH, but with a barrier 40 kJ/mol (46%) too high. That of Ge in H₂O₂ is 57 (83%) too high, which wrongly makes it slower than Si there, though it really etches far faster. In our oxidations by peroxides, ωB97M-V is on average 14 kJ/mol (about 12% of the barrier) above CCSD(T) at 100 highest saddles whose O–O is over 1.7 Å, by up to 49, but on average level with it at 292 shorter ones. So a barrier with a long O–O is probably too high, and its choice between two mechanisms with unlike O–O lengths is unreliable. The products' complex is the lowest oxidised form that was found, which may lie further steps beyond the last saddle. In our own tests, three new searches in place of the one, with an earlier and less thorough way of following them up, moved 102 barriers by 4 kJ/mol (6%) on average, 13 of them by over 10, and by at most 26. Converging and vibrating the structures again in a triple-zeta basis on every atom moved 21 smaller cases' barriers by 1.2 kJ/mol (1.4%) on average, and by at most 4. The forces leave out the grid's response. Adding it, on a finer grid, moved 34 structures' free energies by 0.3 kJ/mol on average (0.4% of a typical barrier), and by at most 3.", "separate_reactants": {"about": "The zero of every level is the cluster alone at 1 mol/L, and the etchant together with its waters at 1 mol/L, each in the continuum. That leaves out the coming together of NH₃ and H₂O₂ from a dilute bath, whose free energy is +3 kJ/mol by ωB97M-V at 1 mol/L, from three waters round each.", "cluster": {"centre": "Si2", "centre's_charge": 0.28, "centre's_neighbours": [{"atoms": "Si2–Ge3", "group": "GeH₃, which leaves", "length_ang": 2.39, "bond_order": 1.0, "charge": 0.23}, {"atoms": "Si2–Ge1", "group": "GeH₃", "length_ang": 2.391, "bond_order": 1.0, "charge": 0.23, "angle_from_the_leaving_atom": 111}, {"atoms": "Si2–H7", "group": "H", "length_ang": 1.488, "bond_order": 0.96, "charge": -0.12, "angle_from_the_leaving_atom": 110}, {"atoms": "Si2–H8", "group": "H", "length_ang": 1.488, "bond_order": 0.96, "charge": -0.12, "angle_from_the_leaving_atom": 109}], "highest_filled_eV": -9.557, "lowest_empty_eV": 1.316}, "etchant_with_its_waters": {"molecules": "H₂O₂ + NH₃ + 3 H₂O", "highest_filled_eV": -10.094}}, "mechanism": "oxidation in several steps", "lowest_path_found": [{"point": "the reactants' complex", "molecules": "Ge₂SiH₈ + H₂O₂ + NH₃ + 3 H₂O", "free_energy_at_25_C_kJ_per_mol": {"ωB97M-V": 27.5, "PBE0-D3(BJ)": 27.0, "r²SCAN-D4": 28.4, "LC-ωPBE-D3(BJ)": 26.3, "ωB97M-V in C-PCM": 42.0}, "energy_without_thermal_terms_by_ωB97M-V_kJ_per_mol": -28.5, "centre": "Si2", "centre's_charge": 0.27, "centre's_neighbours": [{"atoms": "Si2–Ge3", "group": "GeH₃, which leaves", "length_ang": 2.391, "bond_order": 1.0, "charge": 0.23}, {"atoms": "Si2–Ge1", "group": "GeH₃", "length_ang": 2.39, "bond_order": 1.0, "charge": 0.23, "angle_from_the_leaving_atom": 110}, {"atoms": "Si2–H13", "group": "H", "length_ang": 1.489, "bond_order": 0.96, "charge": -0.11, "angle_from_the_leaving_atom": 109}, {"atoms": "Si2–H14", "group": "H", "length_ang": 1.485, "bond_order": 0.96, "charge": -0.12, "angle_from_the_leaving_atom": 110}]}, {"point": "saddle 1", "what": "Between the two ends of its descents, Si2–O5 forms.", "unstable_mode_per_cm": "78i", "that_mode_mostly_changes": ["Si2–O5"], "free_energy_at_25_C_kJ_per_mol": {"ωB97M-V": 59.0, "PBE0-D3(BJ)": 61.5, "r²SCAN-D4": 55.4, "LC-ωPBE-D3(BJ)": 62.6, "ωB97M-V in C-PCM": 65.4}, "energy_without_thermal_terms_by_ωB97M-V_kJ_per_mol": -3.0, "centre": "Si2", "centre's_charge": 0.36, "centre's_neighbours": [{"atoms": "Si2–Ge3", "group": "GeH₃, which leaves", "length_ang": 2.394, "bond_order": 0.97, "charge": 0.21}, {"atoms": "Si2–Ge1", "group": "GeH₃", "length_ang": 2.387, "bond_order": 0.99, "charge": 0.22, "angle_from_the_leaving_atom": 117}, {"atoms": "Si2–O5", "group": "O(O)", "length_ang": 2.335, "bond_order": 0.15, "charge": -0.53, "hydrogen_bonds_accepted": 2, "angle_from_the_leaving_atom": 79}, {"atoms": "Si2–H13", "group": "H", "length_ang": 1.486, "bond_order": 0.94, "charge": -0.14, "angle_from_the_leaving_atom": 119}, {"atoms": "Si2–H14", "group": "H", "length_ang": 1.523, "bond_order": 0.86, "charge": -0.21, "angle_from_the_leaving_atom": 99}]}, {"point": "intermediate 1", "what": "an adduct", "molecules": "Ge₂SiH₉O₂⁻ + NH₄⁺ + 3 H₂O", "free_energy_at_25_C_kJ_per_mol": {"ωB97M-V": 50.3, "PBE0-D3(BJ)": 51.2, "r²SCAN-D4": 42.6, "LC-ωPBE-D3(BJ)": 60.4, "ωB97M-V in C-PCM": 51.2}, "energy_without_thermal_terms_by_ωB97M-V_kJ_per_mol": -11.1, "centre": "Si2", "centre's_charge": 0.57, "centre's_neighbours": [{"atoms": "Si2–Ge3", "group": "GeH₃, which leaves", "length_ang": 2.412, "bond_order": 0.92, "charge": 0.15}, {"atoms": "Si2–Ge1", "group": "GeH₃", "length_ang": 2.551, "bond_order": 0.74, "charge": 0.0, "angle_from_the_leaving_atom": 91}, {"atoms": "Si2–O5", "group": "O(O)", "length_ang": 1.891, "bond_order": 0.37, "charge": -0.53, "hydrogen_bonds_accepted": 2, "angle_from_the_leaving_atom": 86}, {"atoms": "Si2–H13", "group": "H", "length_ang": 1.492, "bond_order": 0.9, "charge": -0.17, "angle_from_the_leaving_atom": 122}, {"atoms": "Si2–H14", "group": "H", "length_ang": 1.491, "bond_order": 0.9, "charge": -0.17, "angle_from_the_leaving_atom": 121}]}, {"point": "saddle 2", "what": "Between the two ends of its descents, Ge3–O5 forms, Si2–Ge3 breaks, O4–O5 breaks, H26 moves from O8 to O4 and H27 moves from O9 to O8.", "unstable_mode_per_cm": "428i", "that_mode_mostly_changes": ["O4–O5", "Ge3–O5"], "free_energy_at_25_C_kJ_per_mol": {"ωB97M-V": 90.7, "PBE0-D3(BJ)": 81.2, "r²SCAN-D4": 53.1, "LC-ωPBE-D3(BJ)": 114.0, "ωB97M-V in C-PCM": 97.9}, "energy_without_thermal_terms_by_ωB97M-V_kJ_per_mol": 24.2, "centre": "Si2", "centre's_charge": 0.65, "centre's_neighbours": [{"atoms": "Si2–Ge3", "group": "GeH₃, which leaves", "length_ang": 2.606, "bond_order": 0.56, "charge": 0.05}, {"atoms": "Si2–Ge1", "group": "GeH₃", "length_ang": 2.405, "bond_order": 0.93, "charge": 0.15, "angle_from_the_leaving_atom": 95}, {"atoms": "Si2–O5", "group": "O(O)", "length_ang": 1.757, "bond_order": 0.57, "charge": -0.57, "hydrogen_bonds_accepted": 1, "angle_from_the_leaving_atom": 71}, {"atoms": "Si2–H13", "group": "H", "length_ang": 1.508, "bond_order": 0.86, "charge": -0.18, "angle_from_the_leaving_atom": 86}, {"atoms": "Si2–H14", "group": "H", "length_ang": 1.513, "bond_order": 0.81, "charge": -0.23, "angle_from_the_leaving_atom": 162}], "other_changing_bonds": [{"atoms": "Ge3–O5", "length_ang": 2.627, "bond_order": 0.16}, {"atoms": "O4–O5", "length_ang": 1.609, "bond_order": 0.83}]}, {"point": "the products' complex", "molecules": "GeSiH₅O⁻ + GeH₄O + NH₄⁺ + 3 H₂O", "free_energy_at_25_C_kJ_per_mol": {"ωB97M-V": -388.3, "PBE0-D3(BJ)": -375.4, "r²SCAN-D4": -388.1, "LC-ωPBE-D3(BJ)": -386.1, "ωB97M-V in C-PCM": -379.3}, "energy_without_thermal_terms_by_ωB97M-V_kJ_per_mol": -449.9, "centre": "Si2", "centre's_charge": 0.91, "centre's_neighbours": [{"atoms": "Si2–Ge3", "group": "GeH₃(O), which leaves", "length_ang": 4.355, "bond_order": 0, "charge": 0.82}, {"atoms": "Si2–Ge1", "group": "GeH₃", "length_ang": 2.402, "bond_order": 0.93, "charge": 0.13}, {"atoms": "Si2–O4", "group": "O", "length_ang": 1.617, "bond_order": 0.89, "charge": -1.03, "hydrogen_bonds_accepted": 3}, {"atoms": "Si2–H13", "group": "H", "length_ang": 1.496, "bond_order": 0.89, "charge": -0.19}, {"atoms": "Si2–H14", "group": "H", "length_ang": 1.497, "bond_order": 0.89, "charge": -0.19}], "imaginary_modes_counted_as_real_per_cm": ["5i"]}], "barrier": {"at_25_C_kJ_per_mol": {"ωB97M-V": 90.7, "PBE0-D3(BJ)": 81.2, "r²SCAN-D4": 55.4, "LC-ωPBE-D3(BJ)": 114.0, "ωB97M-V in C-PCM": 97.9}, "range_over_the_methods_kJ_per_mol": 58.6, "that_range_as_percent_of_ωB97M-V's_barrier": 65, "by_ωB97M-V_it_runs": "from the separate reactants to saddle 2", "its_parts_by_ωB97M-V_kJ_per_mol": {"energy_in_a_vacuum": 82.1, "the_continuum": -57.8, "zero_point_energy": 8.7, "thermal_enthalpy": -1.3, "minus_T_times_entropy": 59.0}, "the_same_rise_by_the_structures'_B3LYP-D4_kJ_per_mol": 88.3}, "rates": [{"celsius": 25, "barrier_by_ωB97M-V_kJ_per_mol": 90.7, "log10_of_the_rate_per_second_with_1_mol_per_L_of_etchant_with_its_parts_together": {"ωB97M-V": -3.1, "PBE0-D3(BJ)": -1.4, "r²SCAN-D4": 3.1, "LC-ωPBE-D3(BJ)": -7.2, "ωB97M-V in C-PCM": -4.4}}, {"celsius": 80, "barrier_by_ωB97M-V_kJ_per_mol": 101.4, "log10_of_the_rate_per_second_with_1_mol_per_L_of_etchant_with_its_parts_together": {"ωB97M-V": -2.1, "PBE0-D3(BJ)": -0.7, "r²SCAN-D4": 3.1, "LC-ωPBE-D3(BJ)": -5.6, "ωB97M-V in C-PCM": -3.2}}], "another_path": {"mechanism": "oxidation in one step", "points": ["the reactants' complex", {"point": "saddle 3", "what": "Between the two ends of its descents, Si2–O4 forms, Ge3–O4 forms, Si2–Ge3 breaks and O4–O5 breaks.", "unstable_mode_per_cm": "536i", "that_mode_mostly_changes": ["O4–O5", "Ge3–O4"], "free_energy_at_25_C_kJ_per_mol": {"ωB97M-V": 97.4, "PBE0-D3(BJ)": 89.5, "r²SCAN-D4": 56.4, "LC-ωPBE-D3(BJ)": 121.4, "ωB97M-V in C-PCM": 105.0}, "energy_without_thermal_terms_by_ωB97M-V_kJ_per_mol": 41.5, "centre": "Si2", "centre's_charge": 0.57, "centre's_neighbours": [{"atoms": "Si2–Ge3", "group": "GeH₃, which leaves", "length_ang": 2.516, "bond_order": 0.7, "charge": 0.18}, {"atoms": "Si2–Ge1", "group": "GeH₃", "length_ang": 2.397, "bond_order": 0.95, "charge": 0.17, "angle_from_the_leaving_atom": 116}, {"atoms": "Si2–O4", "group": "O(O)", "length_ang": 1.807, "bond_order": 0.46, "charge": -0.56, "hydrogen_bonds_accepted": 2, "angle_from_the_leaving_atom": 72}, {"atoms": "Si2–H13", "group": "H", "length_ang": 1.496, "bond_order": 0.9, "charge": -0.17, "angle_from_the_leaving_atom": 130}, {"atoms": "Si2–H14", "group": "H", "length_ang": 1.537, "bond_order": 0.79, "charge": -0.23, "angle_from_the_leaving_atom": 84}], "other_changing_bonds": [{"atoms": "Ge3–O4", "length_ang": 2.609, "bond_order": 0.18}, {"atoms": "O4–O5", "length_ang": 1.659, "bond_order": 0.77}]}, "the products' complex"], "barrier_at_25_C_kJ_per_mol": {"ωB97M-V": 97.4, "PBE0-D3(BJ)": 89.5, "r²SCAN-D4": 56.4, "LC-ωPBE-D3(BJ)": 121.4, "ωB97M-V in C-PCM": 105.0}}, "other_minima": [{"point": "intermediate 2", "what": "an intermediate with the bond broken and a new group on the centre", "molecules": "GeSiH₆O₂ + GeH₃⁻ + NH₄⁺ + 3 H₂O", "free_energy_at_25_C_kJ_per_mol": {"ωB97M-V": 70.0, "PBE0-D3(BJ)": 78.7, "r²SCAN-D4": 70.2, "LC-ωPBE-D3(BJ)": 91.9, "ωB97M-V in C-PCM": 75.0}, "energy_without_thermal_terms_by_ωB97M-V_kJ_per_mol": 22.9, "centre": "Si2", "centre's_charge": 0.85, "centre's_neighbours": [{"atoms": "Si2–Ge3", "group": "GeH₃, which leaves", "length_ang": 4.81, "bond_order": 0, "charge": -0.34}, {"atoms": "Si2–Ge1", "group": "GeH₃", "length_ang": 2.387, "bond_order": 0.97, "charge": 0.21, "angle_from_the_leaving_atom": 124}, {"atoms": "Si2–O4", "group": "O(O)", "length_ang": 1.71, "bond_order": 0.66, "charge": -0.52, "hydrogen_bonds_accepted": 2, "angle_from_the_leaving_atom": 46}, {"atoms": "Si2–H13", "group": "H", "length_ang": 1.482, "bond_order": 0.93, "charge": -0.15, "angle_from_the_leaving_atom": 63}, {"atoms": "Si2–H14", "group": "H", "length_ang": 1.483, "bond_order": 0.93, "charge": -0.14, "angle_from_the_leaving_atom": 120}]}], "net_reaction": {"about": "That bond's reaction with the neutral reagent, between separate molecules in the continuum with no explicit water, each at 1 mol/L but for water, which is pure. The path's own products may differ from these, as by taking up water. Against eight measured equilibria, ωB97M-V's net reactions are 28 kJ/mol (109%) too favourable for the four in which HF replaces a borate's OH, and 6 (47%) off on average for the rest.", "smiles": "OO + [GeH3][SiH2][GeH3] >> O + [GeH3][O][SiH2][GeH3]", "free_energy_at_25_C_kJ_per_mol": {"ωB97M-V": -418.2, "PBE0-D3(BJ)": -396.6, "r²SCAN-D4": -407.6, "LC-ωPBE-D3(BJ)": -411.7, "CCSD(T)": -424.5, "ωB97M-V in C-PCM": -415.4}, "energy_without_thermal_terms_by_ωB97M-V_kJ_per_mol": -431.8}, "other_saddles_or_held_points": {"about": "These are the structures' own B3LYP-D4 energies, with no thermal terms, above the reactants' complex. None is on the paths above.", "list": [{"between": ["intermediate 2", "intermediate 1"], "is_a_saddle": true, "energy_kJ_per_mol": 48.7, "changing_bonds_ang": ["Si–Ge 3.67"]}]}, "starts_in_the_search": 8531, "series": ["Si–GeH₃, with H or GeH₃ on the centre, in which what changes is the number of GeH₃ groups on the centre", "Si(GeH₃)–GeH₃, with H or OH on the centre, in which what changes is the number of OH groups on the centre", "Si(GeH₃)–GeH₃, with H or F on the centre, in which what changes is the number of F groups on the centre", "MH₂ with two M′H₃ groups, one of which leaves, in which what changes is the elements M and M′", "SiH₂(GeH₃)–GeH₃ with each etchant"], "structures_ang": {"the separate cluster": ["Ge -1.961 -0.333 0.190", "Si 0.163 0.576 0.803", "Ge 1.845 -0.081 -0.761", "H -2.370 0.162 -1.212", "H -1.897 -1.874 0.157", "H -3.062 0.081 1.189", "H 0.534 0.108 2.167", "H 0.075 2.062 0.844", "H 1.973 -1.617 -0.805", "H 3.225 0.506 -0.394", "H 1.476 0.410 -2.177"], "the reactants' complex": ["Ge -0.240 2.701 -1.037", "Si 1.111 1.580 0.584", "Ge 3.170 0.902 -0.424", "O -2.101 -0.794 -0.750", "O -2.537 -2.053 -0.195", "N -2.744 0.846 1.227", "O -0.588 -2.576 1.593", "O 1.675 -2.580 0.079", "O 0.333 -1.280 -1.895", "H -0.712 1.715 -2.124", "H -1.486 3.353 -0.401", "H 0.579 3.814 -1.725", "H 1.401 2.503 1.716", "H 0.393 0.402 1.130", "H 4.133 2.104 -0.536", "H 3.871 -0.200 0.400", "H 2.928 0.354 -1.845", "H -2.339 -0.119 -0.001", "H -1.810 -2.280 0.451", "H -2.138 0.684 2.035", "H -3.706 0.701 1.544", "H -2.656 1.836 0.986", "H 0.279 -2.613 1.111", "H -0.690 -3.448 2.002", "H 2.388 -2.025 0.430", "H 1.279 -2.056 -0.665", "H -0.523 -1.016 -1.477", "H 0.731 -0.455 -2.212"], "saddle 1": ["Ge -2.467 2.106 0.524", "Si -0.590 1.681 1.936", "Ge -0.326 -0.564 2.726", "O 0.775 1.638 -0.924", "O 0.398 0.659 0.083", "N -1.055 -1.086 -1.280", "O 1.520 0.123 -3.189", "O 1.444 -2.403 -1.864", "O 2.439 -1.016 0.240", "H -3.709 1.372 1.090", "H -2.834 3.612 0.510", "H -2.317 1.665 -0.947", "H 0.616 2.525 1.727", "H -1.136 2.324 3.204", "H -0.615 -1.641 1.657", "H -1.284 -0.839 3.911", "H 1.108 -0.829 3.244", "H 1.482 2.144 -0.485", "H -0.519 -0.333 -0.715", "H 1.893 -2.039 -1.057", "H -1.498 -0.666 -2.103", "H -1.776 -1.523 -0.699", "H 1.298 0.671 -2.406", "H 1.538 -0.793 -2.843", "H -0.367 -1.796 -1.584", "H 1.913 -3.217 -2.095", "H 1.680 -0.353 0.222", "H 2.389 -1.423 1.117"], "intermediate 1": ["Ge -3.330 -1.936 -1.865", "Si -1.058 -1.003 -1.175", "Ge -1.806 -0.697 1.098", "O 1.593 -0.268 -1.645", "O 0.592 -0.294 -0.583", "N 2.088 -1.024 1.595", "O 0.628 2.227 0.425", "O 1.489 2.437 -2.204", "O 2.229 1.627 2.592", "H -3.805 -3.278 -1.204", "H -4.598 -1.028 -1.681", "H -3.419 -2.290 -3.394", "H -1.177 0.077 -2.196", "H -0.394 -2.265 -1.608", "H -2.355 -2.038 1.644", "H -0.785 -0.179 2.143", "H -2.999 0.291 1.122", "H 1.588 0.685 -1.920", "H 1.492 -0.849 0.741", "H 2.999 -1.406 1.322", "H 1.618 -1.689 2.218", "H 2.216 -0.110 2.087", "H 0.525 1.290 0.109", "H -0.269 2.526 0.640", "H 1.202 2.620 -1.281", "H 2.363 2.850 -2.284", "H 1.752 1.778 3.421", "H 1.621 1.949 1.882"], "saddle 2": ["Ge -2.400 1.367 1.415", "Si -0.060 1.314 1.967", "Ge -0.119 -1.096 2.955", "O 1.807 0.988 -0.180", "O 0.982 0.277 1.005", "N -0.516 -1.470 -0.695", "O -0.205 1.669 -1.947", "O 2.846 -0.936 -1.785", "O 0.552 -0.693 -3.204", "H -3.007 2.795 1.354", "H -2.630 0.760 0.003", "H -3.301 0.543 2.369", "H 0.095 1.789 3.390", "H 0.398 2.578 1.272", "H 1.209 -1.608 3.598", "H -0.641 -2.330 2.152", "H -1.105 -1.005 4.170", "H 1.068 1.285 -0.771", "H 0.070 -0.885 -0.059", "H -0.397 -2.460 -0.460", "H -0.234 -1.299 -1.683", "H -1.500 -1.210 -0.566", "H -0.047 0.900 -2.538", "H -1.065 1.492 -1.533", "H 3.684 -0.596 -2.134", "H 2.534 -0.247 -1.140", "H 1.479 -0.821 -2.875", "H 0.504 -1.100 -4.082"], "the products' complex": ["Ge 2.115 -1.257 1.858", "Si 1.885 -1.298 -0.533", "Ge 0.825 2.894 -0.018", "O 0.422 -0.754 -0.952", "O -0.368 1.522 0.075", "N -1.698 -1.630 0.447", "O -1.038 -0.632 -3.135", "O -2.528 1.291 -1.684", "O -1.360 0.489 2.357", "H 1.018 -2.111 2.542", "H 1.969 0.173 2.433", "H 3.475 -1.801 2.361", "H 2.996 -0.483 -1.114", "H 2.130 -2.704 -0.983", "H 0.353 3.886 1.054", "H 2.220 2.323 0.281", "H 0.748 3.494 -1.433", "H -0.525 -0.234 -3.853", "H -0.010 0.673 -0.341", "H -1.606 -2.595 0.777", "H -2.569 -1.539 -0.086", "H -0.860 -1.358 -0.162", "H -0.400 -0.706 -2.363", "H -1.714 -0.977 1.259", "H -2.089 0.638 -2.273", "H -1.832 1.487 -1.018", "H -0.609 0.248 2.921", "H -0.951 0.962 1.584"], "saddle 3": ["Ge -0.748 -0.665 -3.003", "Si 0.617 -1.504 -1.220", "Ge 2.696 -0.187 -0.693", "O 0.190 -0.272 0.030", "O -1.361 -0.279 0.617", "N -0.089 2.477 -0.418", "O -1.506 2.070 2.041", "O 0.989 -0.730 2.711", "O -1.479 -2.208 2.566", "H 0.058 0.260 -3.948", "H -1.947 0.184 -2.499", "H -1.348 -1.779 -3.896", "H -0.018 -2.642 -0.487", "H 1.565 -2.350 -2.085", "H 3.669 -1.183 -0.010", "H 2.769 1.130 0.119", "H 3.287 0.120 -2.096", "H 0.129 1.453 -0.412", "H -1.869 -0.160 -0.206", "H -0.593 2.672 0.471", "H -0.686 2.708 -1.220", "H 0.776 3.025 -0.466", "H -0.912 2.012 2.805", "H -1.491 1.168 1.638", "H 0.842 -0.498 1.770", "H 0.209 -1.286 2.909", "H -1.558 -1.581 1.808", "H -2.188 -1.952 3.174"], "intermediate 2": ["Ge -2.259 0.595 -3.288", "Si -1.272 1.658 -1.391", "Ge 3.341 1.172 -0.119", "O -0.412 0.509 -0.461", "O 0.618 -0.056 -1.323", "N 0.598 0.669 2.268", "O -1.709 -1.737 0.732", "O -0.555 -1.707 3.222", "O 0.522 -2.833 -0.693", "H -1.201 0.275 -4.359", "H -2.938 -0.714 -2.841", "H -3.323 1.525 -3.903", "H -0.348 2.758 -1.754", "H -2.274 2.124 -0.402", "H 3.443 1.096 1.478", "H 3.761 2.706 -0.222", "H 4.797 0.584 -0.388", "H -2.659 -1.764 0.542", "H 1.494 0.360 -0.946", "H 1.627 0.700 2.238", "H 0.252 1.482 2.788", "H 0.263 -0.217 2.720", "H -1.374 -0.920 0.306", "H 0.243 0.700 1.294", "H 0.042 -2.468 3.284", "H -1.038 -1.827 2.369", "H 0.667 -1.904 -0.969", "H -0.306 -2.765 -0.180"]}, "run_times": ["search by a learned potential (OrbMol-v2) plus a model of solvation (28 atoms): 819 s on 32 vCPUs (AMD EPYC).", "convergence of saddles, with the descents to their ends, by B3LYP-D4 in C-PCM water, in PySCF, 4 runs (28 atoms): 459 to 1,180 s each on 8 vCPUs (AMD EPYC, Intel Xeon).", "relaxation of the lowest candidates by B3LYP-D4 in C-PCM water, in PySCF, 5 runs (28 atoms): 96 to 761 s each on 8 vCPUs (AMD EPYC, Intel Xeon).", "vibrations by B3LYP-D4 in C-PCM water, in PySCF, 8 runs (17 to 28 atoms): 131 to 1,469 s each on 16 vCPUs (AMD EPYC, Intel Xeon).", "search by a learned potential (OrbMol-v2) plus a model of solvation, 3 runs (11 to 17 atoms): 15 to 508 s each on 16 vCPUs (AMD EPYC, Intel Xeon).", "relaxation of the lowest candidates by B3LYP-D4 in C-PCM water, in PySCF, 5 runs (3 to 17 atoms): 17 to 174 s each on 4 vCPUs (AMD EPYC).", "vibrations by B3LYP-D4 in C-PCM water, in PySCF, 4 runs (3 to 12 atoms): 7 to 320 s each on 4 vCPUs (AMD EPYC).", "search by a learned potential (OrbMol-v2) plus a model of solvation, 2 runs (3 to 4 atoms): 10 to 60 s each on 4 vCPUs (AMD EPYC).", "def2-TZVPD single points in PySCF, in four functionals in SMD water, and in ωB97M-V also in C-PCM and a vacuum, 12 runs (3 to 28 atoms): 18 to 1,555 s each on 4 vCPUs (AMD EPYC, Intel Xeon)."]}